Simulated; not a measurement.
{"series": "O replaced by 2 X (2.4 per nm², or 3/4 for each (1×1) cell of the unreconstructed face), on bare Cu₂O(111)", "what_changes": "the halogen X", "about": "These values are gathered from the members' own records, and the series may have further members that aren't given here. A pair of members is compared in the methods that have both. The methods disagree on it if two put it in opposite orders, each by more than any stated margin, and it's otherwise too close to tell if one is within that margin. Signs are counted likewise. A percentage is null where the mean size is within the margin. Agreement between methods doesn't show that they're right.", "quantities": [{"quantity": "the mean energy of O(surface) + 2 HX(g) → 2 X(surface) + H₂O(g), in eV", "methods_and_checks": ["r²SCAN+rVV10, on the lowest structures that a search on learned potentials and DFT's relaxations found. A mean or a change counts from the starting surface. RPBE, rev-vdW-DF2 and HSE06 are single points on the r²SCAN+rVV10 structures and lattice, and of those only rev-vdW-DF2 has dispersion. The cell keeps the untreated lattice, so a modified layer can be strained. Energies have no zero-point, thermal or spin–orbit terms, and none is a barrier. These values haven't been checked against measurements."], "members": [{"member": "F", "note": "Back bonds broken in the cell, besides those of the atoms that were exchanged: 7. Added atoms that lie beneath a neighbour: 0. Atoms other than H, N, O, S and halogens that lie over 1.2 Å from the starting places that they best match: 2 Cu (up to 1.9 Å). New bonds among the surface's own atoms: 14 Cu–Cu. Its own record lists a doubt.", "r²SCAN+rVV10": -0.98, "RPBE": -0.52, "rev-vdW-DF2": -0.68, "HSE06": -0.58}, {"member": "Cl", "note": "Back bonds broken in the cell, besides those of the atoms that were exchanged: 11. Added atoms that lie beneath a neighbour: 0. Atoms other than H, N, O, S and halogens that lie over 1.2 Å from the starting places that they best match: 6 Cu (up to 3.0 Å; 1 lifted by over 1.5 Å, and at most 1.6). New bonds among the surface's own atoms: 18 Cu–Cu and 2 Cu–O. Its own record lists a doubt.", "r²SCAN+rVV10": -2.74, "RPBE": -2.11, "rev-vdW-DF2": -2.48, "HSE06": -2.3}], "agreement": {"margin": 0.03, "all methods": {"on_each_member's_sign": {"agree": 2, "disagree": 0}, "on_each_pair's_order": {"agree": 1, "disagree": 0}}, "RPBE against r²SCAN+rVV10": {"on_each_member's_sign": {"agree": 2, "disagree": 0}, "on_each_pair's_order": {"agree": 1, "disagree": 0}, "mean_difference": 0.545, "mean_absolute_difference_as_percent_of_the_mean_size": 29.3, "mean_absolute_difference_in_changes_between_members_as_percent_of_their_mean_size": 9.7}, "rev-vdW-DF2 against r²SCAN+rVV10": {"on_each_member's_sign": {"agree": 2, "disagree": 0}, "on_each_pair's_order": {"agree": 1, "disagree": 0}, "mean_difference": 0.28, "mean_absolute_difference_as_percent_of_the_mean_size": 15.1, "mean_absolute_difference_in_changes_between_members_as_percent_of_their_mean_size": 2.3}, "HSE06 against r²SCAN+rVV10": {"on_each_member's_sign": {"agree": 2, "disagree": 0}, "on_each_pair's_order": {"agree": 1, "disagree": 0}, "mean_difference": 0.42, "mean_absolute_difference_as_percent_of_the_mean_size": 22.6, "mean_absolute_difference_in_changes_between_members_as_percent_of_their_mean_size": 2.3}}}, {"quantity": "the rise of the vacuum level over the slab's inside, in eV", "methods_and_checks": ["r²SCAN+rVV10, on the lowest structures that a search on learned potentials and DFT's relaxations found. A mean or a change counts from the starting surface. RPBE, rev-vdW-DF2 and HSE06 are single points on the r²SCAN+rVV10 structures and lattice, and of those only rev-vdW-DF2 has dispersion. The cell keeps the untreated lattice, so a modified layer can be strained. Energies have no zero-point, thermal or spin–orbit terms, and none is a barrier. These values haven't been checked against measurements. A rebuilt layer's shift of levels depends on the structure that its search ended in, which all the methods share. In 76 such layers a second search moved it by a mean 22% (0.24 eV) in r²SCAN+rVV10, and by up to 2 eV, with a change of sign. It moved 78 plain overlayers' shifts by a mean 4%, and seven of those by 0.05 to 0.5 eV."], "members": [{"member": "F", "note": "Its own record lists a doubt.", "r²SCAN+rVV10": 1.08, "RPBE": 1.11, "rev-vdW-DF2": 1.11, "HSE06": 0.97}, {"member": "Cl", "note": "Its own record lists a doubt.", "r²SCAN+rVV10": 0.77, "RPBE": 0.81, "rev-vdW-DF2": 0.7, "HSE06": 0.8}], "agreement": {"margin": 0.03, "all methods": {"on_each_member's_sign": {"agree": 2, "disagree": 0}, "on_each_pair's_order": {"agree": 1, "disagree": 0}}, "RPBE against r²SCAN+rVV10": {"on_each_member's_sign": {"agree": 2, "disagree": 0}, "on_each_pair's_order": {"agree": 1, "disagree": 0}, "mean_difference": 0.035, "mean_absolute_difference_as_percent_of_the_mean_size": 3.8, "mean_absolute_difference_in_changes_between_members_as_percent_of_their_mean_size": 3.2}, "rev-vdW-DF2 against r²SCAN+rVV10": {"on_each_member's_sign": {"agree": 2, "disagree": 0}, "on_each_pair's_order": {"agree": 1, "disagree": 0}, "mean_difference": -0.02, "mean_absolute_difference_as_percent_of_the_mean_size": 5.4, "mean_absolute_difference_in_changes_between_members_as_percent_of_their_mean_size": 32.3}, "HSE06 against r²SCAN+rVV10": {"on_each_member's_sign": {"agree": 2, "disagree": 0}, "on_each_pair's_order": {"agree": 1, "disagree": 0}, "mean_difference": -0.04, "mean_absolute_difference_as_percent_of_the_mean_size": 7.6, "mean_absolute_difference_in_changes_between_members_as_percent_of_their_mean_size": 45.2}}}, {"quantity": "the energy to take off CuX(g), in eV", "methods_and_checks": ["r²SCAN+rVV10. Each value is one local removal from the lowest structure that a search found, with ligands from within 5 Å. What stays behind was only relaxed, so a value is an upper bound, and can jump by several eV between members with the atom that was within reach and how well its hole heals. All the methods share those structures, so their agreement doesn't make such a jump a trend in etching. None has been checked against a measurement. RPBE, rev-vdW-DF2 and HSE06 are single points on the r²SCAN+rVV10 structures and lattice, and of those only rev-vdW-DF2 has dispersion. The cell keeps the untreated lattice, so a modified layer can be strained. Energies have no zero-point, thermal or spin–orbit terms, and none is a barrier."], "members": [{"member": "F", "note": "Bonds cut: 1 Cu–O, 2 Cu–Cu and 1 Cu–F. It had 1 of its 1 ligand already. Its own record lists a doubt.", "r²SCAN+rVV10": 3.43, "RPBE": 1.83, "rev-vdW-DF2": 2.75, "HSE06": 2.5}, {"member": "Cl", "note": "Bonds cut: 1 Cu–O and 5 Cu–Cu. It had 1 of its 1 ligand already. Its own record lists a doubt.", "r²SCAN+rVV10": 3.15, "RPBE": 1.56, "rev-vdW-DF2": 2.56, "HSE06": 2.16}], "agreement": {"margin": 0.03, "all methods": {"on_each_member's_sign": {"agree": 2, "disagree": 0}, "on_each_pair's_order": {"agree": 1, "disagree": 0}}, "RPBE against r²SCAN+rVV10": {"on_each_member's_sign": {"agree": 2, "disagree": 0}, "on_each_pair's_order": {"agree": 1, "disagree": 0}, "mean_difference": -1.59, "mean_absolute_difference_as_percent_of_the_mean_size": 48.5, "mean_absolute_difference_in_changes_between_members_as_percent_of_their_mean_size": 3.6}, "rev-vdW-DF2 against r²SCAN+rVV10": {"on_each_member's_sign": {"agree": 2, "disagree": 0}, "on_each_pair's_order": {"agree": 1, "disagree": 0}, "mean_difference": -0.635, "mean_absolute_difference_as_percent_of_the_mean_size": 19.3, "mean_absolute_difference_in_changes_between_members_as_percent_of_their_mean_size": 32.1}, "HSE06 against r²SCAN+rVV10": {"on_each_member's_sign": {"agree": 2, "disagree": 0}, "on_each_pair's_order": {"agree": 1, "disagree": 0}, "mean_difference": -0.96, "mean_absolute_difference_as_percent_of_the_mean_size": 29.2, "mean_absolute_difference_in_changes_between_members_as_percent_of_their_mean_size": 21.4}}}]}